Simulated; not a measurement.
{"material": "Al(001) on SiC(11−20) (4H structure)", "family": "metal films on covalent crystals", "design": {"metal": "Al(001)", "substrate": "4H-SiC(11-20)"}, "interface": "Al(001) on SiC(11−20) (4H structure)", "metal_structure": "fcc", "model": "A clean film on a clean face, at 0 K. It is strained to a common cell with at least six of its atoms to a layer, and never to a smaller one or a multiple of that, even where the two lattices match, so it usually meets the face at many different sites. The work of adhesion is the work to part them, or twice the metal's surface energy if that is less. The contact angle follows from it by the Young–Dupré equation.", "method": "r²SCAN+rVV10 with PAW at 450 eV, in the DFT code. The learned potential PET-MAD searched for the face's reconstruction and the film's placing, and DFT relaxed the lowest that it found, with the ceramic's lower half held and the film's outer layers rigid. There is no dipole correction. Each material's crystal and surface energy, and an insulator's band edges, were calculated once beforehand, and aren't among this design's timed runs.", "check_against_measurements": {"summary": "This method failed its check. The work of adhesion was compared with published wetting, mostly read at second hand. Nearly all is of liquid drops, whose works were divided by 0.78, the median ratio of the liquids' measured tensions to the calculated surface energies. On 27 pairs, changes were 0.65 J/m² off, where 0.45 was allowed and predicting none gives 0.61, and the values were 0.7 J/m² too high on average, perhaps because the measured faces were oxidised. Changes of metal on one crystal were 0.44 off, against 0.70, and changes of crystal 0.92, against 0.36. The angle was not scored, and the height and the barrier are unchecked. Only six of the listed crystals were compared, and no film of Sb, Bi or a compound.", "properties": {}}, "caution": "Some of these results are doubtful; see the notes after them.", "work_of_adhesion_J_per_m2": 2.39, "work_to_part_J_per_m2": 2.51, "work_to_part_before_sides_relax_J_per_m2": 3.53, "work_to_part_by_PET_MAD_J_per_m2": 2.16, "given_back_as_sides_relax_J_per_m2": {"film": 0.34, "ceramic": 0.68}, "contact_angle_degrees": 0, "metal_surface_energy_J_per_m2": 1.2, "ceramic_surface_energy_mean_of_both_faces_J_per_m2": 3.26, "first_layer_above_highest_ceramic_atom_angstrom": 1.91, "first_layer_to_nearest_ceramic_atom": {"Al–Si": {"least_angstrom": 2.44, "mean_angstrom": 2.65, "film_atoms": 13, "film_atoms_near_the_least": 8, "near_means_within_angstrom": 0.35}, "Al–C": {"least_angstrom": 1.99, "mean_angstrom": 2.42, "film_atoms": 13, "film_atoms_near_the_least": 8, "near_means_within_angstrom": 0.35}}, "in_the_top_angstrom_of_a_cell_of_the_bare_face": "4 C and 4 Si", "area_angstrom2": 107.2, "film_principal_strains": [0.0472, -0.0103], "angle_as_laid_between_film_shortest_in_plane_bond_and_face_shortest_repeat_degrees": 32.2, "k_mesh": [3, 3, 1], "electron_barrier_with_HSE06_edges_eV": 1.49, "ceramic_HSE06_gap_on_its_mesh_eV": 3.14, "barrier_range_over_the_middle_atoms_eV": 0.22, "barrier_definition": "The bulk's HSE06 conduction edge, lined up on the electrostatic potential at the slab's middle atoms, less the slab's r²SCAN+rVV10 Fermi level. The range is the span of those atoms' line-ups. That span is between single sites of a thin, relaxed slab, and isn't the mean's error. In 173 test designs the innermost atoms alone moved the mean by at most about 0.25 eV.", "bulk_HSE06_and_r2SCAN_edges_seconds_on_16_CPUs": 20, "crystals": ["SiC is indexed in P63mc, with a = 3.075 Å, c = 10.067 Å, as DFT relaxed it. It started from the Materials Project's entry mp-11714, which PET-MAD relaxed first."], "structure_relaxed_by_PET_MAD": {"cell_angstrom": [[0.0, 10.067, 0.0], [-10.651, 0.0, 0.0], [0.0, 0.0, 26.759]], "elements": ["Si", "Si", "Si", "Si", "Si", "Si", "Si", "Si", "C", "C", "C", "C", "C", "C", "C", "C", "Si", "Si", "Si", "Si", "Si", "Si", "Si", "Si", "C", "C", "C", "C", "C", "C", "C", "C", "Si", "Si", "Si", "Si", "Si", "Si", "Si", "Si", "C", "C", "C", "C", "C", "C", "C", "C", "Si", "Si", "Si", "Si", "Si", "Si", "C", "C", "C", "C", "C", "C", "Si", "Si", "C", "C", "Si", "Si", "Si", "Si", "Si", "Si", "Si", "Si", "C", "C", "C", "C", "C", "C", "C", "C", "Si", "Si", "Si", "Si", "C", "C", "C", "C", "Si", "Si", "Si", "Si", "C", "C", "C", "C", "Al", "Al", "Al", "Al", "Al", "Al", "Al", "Al", "Al", "Al", "Al", "Al", "Al", "Al", "Al", "Al", "Al", "Al", "Al", "Al", "Al", "Al", "Al", "Al", "Al", "Al", "Al", "Al", "Al", "Al", "Al", "Al", "Al", "Al", "Al", "Al", "Al", "Al", "Al", "Al", "Al", "Al", "Al", "Al", "Al", "Al", "Al", "Al", "Al", "Al", "Al", "Al"], "positions_angstrom": [[-2.83, 9.962, 5.727], [-8.155, 9.962, 5.727], [-2.493, 4.929, 5.728], [-7.819, 4.929, 5.728], [-1.075, 7.463, 5.771], [-6.4, 7.463, 5.771], [-4.248, 2.43, 5.772], [-9.574, 2.43, 5.772], [-2.655, 8.221, 5.5], [-7.981, 8.221, 5.5], [-2.668, 3.188, 5.5], [-7.993, 3.188, 5.5], [-0.918, 5.729, 5.589], [-6.244, 5.729, 5.589], [-4.405, 0.696, 5.589], [-9.731, 0.696, 5.589], [-5.33, 0.018, 7.027], [-0.004, 0.018, 7.027], [-5.32, 5.052, 7.027], [-10.645, 5.052, 7.027], [-3.543, 7.565, 6.996], [-8.868, 7.565, 6.996], [-1.781, 2.532, 6.996], [-7.107, 2.532, 6.996], [-5.304, 8.208, 7.049], [-10.629, 8.208, 7.049], [-5.346, 3.175, 7.049], [-0.02, 3.175, 7.049], [-3.564, 5.681, 7.034], [-8.89, 5.681, 7.034], [-1.76, 0.648, 7.034], [-7.086, 0.648, 7.034], [-2.663, -0.0, 8.603], [-7.988, -0.0, 8.603], [-2.663, 5.033, 8.603], [-7.988, 5.033, 8.603], [-0.888, 7.549, 8.603], [-6.213, 7.549, 8.603], [-4.438, 2.516, 8.603], [-9.764, 2.516, 8.603], [-2.663, 8.18, 8.603], [-7.988, 8.18, 8.603], [-2.663, 3.146, 8.603], [-7.988, 3.146, 8.603], [-0.888, 5.656, 8.603], [-6.213, 5.656, 8.603], [-4.438, 0.623, 8.603], [-9.764, 0.623, 8.603], [-5.321, 0.009, 10.141], [0.001, 0.002, 10.132], [-5.319, 5.028, 10.139], [-0.011, 5.028, 10.139], [-3.559, 7.534, 10.124], [-8.879, 7.554, 10.131], [-5.322, 8.187, 10.135], [-0.0, 8.181, 10.132], [-5.311, 3.142, 10.166], [-0.01, 3.144, 10.144], [-3.543, 5.642, 10.162], [-8.892, 5.664, 10.127], [-1.786, 2.523, 10.156], [-7.086, 2.512, 10.128], [-1.772, 0.634, 10.123], [-7.095, 0.624, 10.135], [-2.658, -0.001, 11.652], [-7.976, 0.008, 11.696], [-2.675, 5.028, 11.759], [-7.994, 5.042, 11.658], [-0.894, 7.527, 11.659], [-6.214, 7.553, 11.675], [-4.443, 2.531, 11.762], [-9.758, 2.514, 11.681], [-2.656, 8.182, 11.636], [-7.976, 8.194, 11.672], [-2.655, 3.14, 11.762], [-8.004, 3.166, 11.638], [-0.901, 5.644, 11.697], [-6.236, 5.676, 11.648], [-4.424, 0.636, 11.7], [-9.739, 0.623, 11.673], [-5.366, 10.03, 13.177], [0.006, 9.995, 13.152], [-5.389, 5.101, 13.215], [-10.587, 5.022, 13.19], [-5.343, 8.168, 13.212], [-10.656, 8.121, 13.173], [-5.385, 3.229, 13.264], [0.079, 3.138, 13.255], [-3.58, 7.59, 13.152], [-8.884, 7.524, 13.163], [-1.675, 2.436, 13.237], [-7.108, 2.539, 13.147], [-3.613, 5.726, 13.251], [-8.842, 5.658, 13.202], [-1.731, 0.555, 13.154], [-7.065, 0.681, 13.164], [-11.59, 14.534, 15.437], [-12.929, 9.318, 14.627], [-13.963, 5.74, 15.239], [-13.171, 12.138, 15.54], [-15.191, 10.158, 15.516], [-16.493, 7.372, 15.013], [-18.362, 5.328, 14.866], [-15.68, 13.118, 15.226], [-17.937, 10.907, 15.147], [-19.027, 8.445, 15.426], [-11.195, 7.24, 14.927], [-19.926, 12.908, 14.852], [-10.388, 10.448, 15.568], [-9.465, 4.582, 17.116], [-10.282, 8.4, 17.319], [-12.044, 6.285, 17.323], [-11.116, 12.409, 17.286], [-12.756, 10.005, 17.244], [-14.54, 7.78, 17.102], [-16.028, 5.316, 17.089], [-13.617, 14.004, 17.331], [-15.241, 11.68, 17.516], [-16.994, 9.211, 17.229], [-18.438, 6.755, 17.293], [-17.711, 13.149, 17.085], [-19.29, 10.855, 17.435], [-11.559, 14.315, 19.265], [-12.379, 8.121, 19.265], [-14.017, 5.798, 19.265], [-13.198, 11.992, 19.265], [-14.837, 9.669, 19.265], [-16.475, 7.346, 19.265], [-18.114, 5.023, 19.265], [-15.656, 13.541, 19.265], [-17.294, 11.218, 19.265], [-18.933, 8.895, 19.265], [-9.921, 6.572, 19.265], [-19.752, 12.767, 19.265], [-10.74, 10.444, 19.265], [-9.511, 4.636, 21.259], [-10.33, 8.508, 21.259], [-11.969, 6.185, 21.259], [-11.15, 12.38, 21.259], [-12.788, 10.056, 21.259], [-14.427, 7.733, 21.259], [-16.066, 5.41, 21.259], [-13.608, 13.928, 21.259], [-15.246, 11.605, 21.259], [-16.885, 9.282, 21.259], [-18.524, 6.959, 21.259], [-17.704, 13.154, 21.259], [-19.343, 10.831, 21.259]]}, "structure_relaxed_by_DFT": {"cell_angstrom": [[0.0, 10.067, 0.0], [-10.651, 0.0, 0.0], [0.0, 0.0, 26.759]], "elements": ["Si", "Si", "Si", "Si", "Si", "Si", "Si", "Si", "C", "C", "C", "C", "C", "C", "C", "C", "Si", "Si", "Si", "Si", "Si", "Si", "Si", "Si", "C", "C", "C", "C", "C", "C", "C", "C", "Si", "Si", "Si", "Si", "Si", "Si", "Si", "Si", "C", "C", "C", "C", "C", "C", "C", "C", "Si", "Si", "Si", "Si", "Si", "Si", "C", "C", "C", "C", "C", "C", "Si", "Si", "C", "C", "Si", "Si", "Si", "Si", "Si", "Si", "Si", "Si", "C", "C", "C", "C", "C", "C", "C", "C", "Si", "Si", "Si", "Si", "C", "C", "C", "C", "Si", "Si", "Si", "Si", "C", "C", "C", "C", "Al", "Al", "Al", "Al", "Al", "Al", "Al", "Al", "Al", "Al", "Al", "Al", "Al", "Al", "Al", "Al", "Al", "Al", "Al", "Al", "Al", "Al", "Al", "Al", "Al", "Al", "Al", "Al", "Al", "Al", "Al", "Al", "Al", "Al", "Al", "Al", "Al", "Al", "Al", "Al", "Al", "Al", "Al", "Al", "Al", "Al", "Al", "Al", "Al", "Al", "Al", "Al"], "positions_angstrom": [[-2.83, 9.962, 5.727], [-8.155, 9.962, 5.727], [-2.493, 4.929, 5.728], [-7.819, 4.929, 5.728], [-1.075, 7.463, 5.771], [-6.4, 7.463, 5.771], [-4.248, 2.43, 5.772], [-9.574, 2.43, 5.772], [-2.655, 8.221, 5.5], [-7.981, 8.221, 5.5], [-2.668, 3.188, 5.5], [-7.993, 3.188, 5.5], [-0.918, 5.729, 5.589], [-6.244, 5.729, 5.589], [-4.405, 0.696, 5.589], [-9.731, 0.696, 5.589], [-5.33, 0.018, 7.027], [-0.004, 0.018, 7.027], [-5.32, 5.052, 7.027], [-10.645, 5.052, 7.027], [-3.543, 7.565, 6.996], [-8.868, 7.565, 6.996], [-1.781, 2.532, 6.996], [-7.107, 2.532, 6.996], [-5.304, 8.208, 7.049], [-10.629, 8.208, 7.049], [-5.346, 3.175, 7.049], [-0.02, 3.175, 7.049], [-3.564, 5.681, 7.034], [-8.89, 5.681, 7.034], [-1.76, 0.648, 7.034], [-7.086, 0.648, 7.034], [-2.663, -0.0, 8.603], [-7.988, -0.0, 8.603], [-2.663, 5.033, 8.603], [-7.988, 5.033, 8.603], [-0.888, 7.549, 8.603], [-6.213, 7.549, 8.603], [-4.438, 2.516, 8.603], [-9.764, 2.516, 8.603], [-2.663, 8.18, 8.603], [-7.988, 8.18, 8.603], [-2.663, 3.146, 8.603], [-7.988, 3.146, 8.603], [-0.888, 5.656, 8.603], [-6.213, 5.656, 8.603], [-4.438, 0.623, 8.603], [-9.764, 0.623, 8.603], [-5.318, 0.011, 10.142], [0.008, 0.005, 10.135], [-5.322, 5.031, 10.136], [-0.013, 5.03, 10.138], [-3.557, 7.538, 10.118], [-8.877, 7.56, 10.131], [-5.321, 8.19, 10.13], [0.003, 8.185, 10.126], [-5.312, 3.146, 10.16], [-0.01, 3.146, 10.142], [-3.544, 5.645, 10.155], [-8.896, 5.67, 10.12], [-1.786, 2.527, 10.153], [-7.089, 2.518, 10.126], [-1.765, 0.638, 10.113], [-7.091, 0.629, 10.13], [-2.654, -0.004, 11.635], [-7.969, 0.013, 11.692], [-2.67, 5.03, 11.748], [-7.992, 5.046, 11.646], [-0.9, 7.526, 11.646], [-6.223, 7.555, 11.664], [-4.437, 2.531, 11.75], [-9.75, 2.515, 11.677], [-2.656, 8.183, 11.614], [-7.978, 8.2, 11.666], [-2.651, 3.141, 11.75], [-8.003, 3.171, 11.624], [-0.894, 5.645, 11.687], [-6.239, 5.681, 11.627], [-4.416, 0.637, 11.687], [-9.731, 0.626, 11.668], [-5.345, 10.037, 13.177], [0.021, 9.991, 13.152], [-5.396, 5.114, 13.196], [-10.572, 5.029, 13.184], [-5.349, 8.17, 13.191], [-10.658, 8.11, 13.155], [-5.383, 3.239, 13.242], [0.081, 3.139, 13.253], [-3.577, 7.61, 13.143], [-8.871, 7.532, 13.178], [-1.682, 2.431, 13.233], [-7.128, 2.569, 13.157], [-3.614, 5.731, 13.226], [-8.815, 5.656, 13.203], [-1.722, 0.542, 13.127], [-7.053, 0.689, 13.154], [-11.594, 14.492, 15.422], [-12.915, 9.276, 14.575], [-13.932, 5.74, 15.196], [-13.185, 12.163, 15.518], [-15.147, 10.113, 15.497], [-16.52, 7.377, 14.988], [-18.3, 5.256, 14.847], [-15.694, 13.151, 15.196], [-17.85, 10.919, 15.135], [-19.037, 8.509, 15.398], [-11.172, 7.193, 14.903], [-19.89, 12.897, 14.85], [-10.419, 10.457, 15.537], [-9.483, 4.635, 17.071], [-10.279, 8.416, 17.253], [-12.033, 6.288, 17.255], [-11.118, 12.422, 17.229], [-12.784, 10.024, 17.171], [-14.533, 7.774, 17.042], [-16.058, 5.33, 17.022], [-13.634, 14.031, 17.28], [-15.271, 11.704, 17.422], [-16.974, 9.211, 17.17], [-18.428, 6.778, 17.199], [-17.74, 13.176, 16.986], [-19.296, 10.865, 17.334], [-11.57, 14.328, 19.176], [-12.389, 8.134, 19.176], [-14.028, 5.81, 19.176], [-13.208, 12.005, 19.176], [-14.847, 9.682, 19.176], [-16.486, 7.359, 19.176], [-18.124, 5.036, 19.176], [-15.666, 13.554, 19.176], [-17.305, 11.231, 19.176], [-18.944, 8.908, 19.176], [-9.931, 6.585, 19.176], [-19.763, 12.78, 19.176], [-10.75, 10.457, 19.176], [-9.521, 4.649, 21.17], [-10.341, 8.521, 21.17], [-11.979, 6.198, 21.17], [-11.16, 12.392, 21.17], [-12.798, 10.07, 21.17], [-14.437, 7.746, 21.17], [-16.076, 5.423, 21.17], [-13.618, 13.941, 21.17], [-15.256, 11.618, 21.17], [-16.895, 9.295, 21.17], [-18.534, 6.972, 21.17], [-17.714, 13.167, 21.17], [-19.353, 10.844, 21.17]]}, "work_of_adhesion_is_capped": "The calculated work to part is larger than the metal's own work of cohesion, so the work of adhesion is the latter. The work to part is the interface's, and a margin of under about 0.1 J/m² doesn't settle which would break first.", "notes_on_the_results": {"warnings": ["The first layer's atoms have moved sideways against one another by 0.6 Å in rms, so that layer has turned or rearranged under the rest of the film, and the results are for that structure. In PET-MAD this placing takes 2.16 J/m² to part, against a median of 2.15 for all 16."]}, "run_times": ["search of a film's placings with PET-MAD (148 atoms): 88 s on 16 vCPUs (Intel Xeon).", "r²SCAN+rVV10 relaxation of a slab, 5 runs (52 to 148 atoms): 31 to 511 s each on 16 vCPUs (AMD EPYC, Intel Xeon).", "r²SCAN+rVV10 levels of a slab (148 atoms): 69 s on 16 vCPUs (AMD EPYC)."]}